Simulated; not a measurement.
{"formula": "K2VSe3", "space_group": "P-1", "property": "magnetic ground state among collinear orders", "method": {"name": "r²SCAN+rVV10", "program": "dft", "known_error": "On insulators without a U in our tests, it told rightly whether a magnet has a net moment or is an antiferromagnet in 124 of 135, missed measured ordered moments by 0.4 μB on average, and gave an order to 9 of 22 that really have none. Its competing phases and elements may have used any of our builds. Put on one zero, their energies agreed within 0.13 meV per atom in nine of ten, but about one magnetic run in fifty ended in another state."}, "notes": ["The moments are spins alone, and a site's is that within a sphere whose radius is about 0.4 of its atom's shortest bond.", "Without a U, the gap in r²SCAN+rVV10 of a compound with moments on an open d shell can be several times too narrow."], "caution": "Some of these results are doubtful; see the notes after them.", "values": {"magnetic_order": "antiferromagnetic", "kind_of_order_is_decided_in_this_method": true, "net_moment_μB_per_formula_unit": 0.0, "site_moments_μB": {"V": [0.5, -0.5]}, "list_of_orders": [{"order": "the ground state's order (spins opposed in all of the V–V pairs at 3.05 Å, none at 6.17 Å, none at 6.25 Å and all at 6.93 Å)", "energy_meV_per_magnetic_atom": -73}, {"order": "spins opposed in all of the V–V pairs at 3.05 Å, none at 6.17 Å, none at 6.25 Å and none at 6.93 Å", "energy_meV_per_magnetic_atom": -73}, {"order": "spins opposed in all of the V–V pairs at 3.05 Å, all at 6.17 Å, all at 6.25 Å and none at 6.93 Å", "energy_meV_per_magnetic_atom": -72}, {"order": "spins opposed in all of the V–V pairs at 3.05 Å, none at 6.17 Å, all at 6.25 Å and all at 6.93 Å", "energy_meV_per_magnetic_atom": -72}, {"order": "parallel spins (1.0 μB on V)", "energy_meV_per_magnetic_atom": 0}]}, "structure": {"cell": {"a": 6.907, "b": 7.275, "c": 8.442, "alpha": 73.62, "beta": 69.58, "gamma": 67.15}, "sites": [["K", "2i", 0.0879, 0.1886, 0.1395], ["K", "2i", 0.3556, 0.5471, 0.3106], ["V", "2i", 0.373, 0.0521, 0.6718], ["Se", "2i", 0.151, 0.3691, 0.722], ["Se", "2i", 0.2743, 0.9336, 0.4866], ["Se", "2i", 0.3889, 0.8196, 0.9153]], "relaxed_in": "r²SCAN+rVV10", "starting_structure": "a calculated one from the Open Quantum Materials Database"}, "ground_state": {"method": "r²SCAN+rVV10", "program": "dft", "energy_above_hull_meV_per_atom": 11}, "notes_on_the_results": {"notes": ["By their coarse meshes of k-points, the list's energies can be several meV off.", "Spins are opposed in all of the V–V pairs at 2.95 Å. The spins form (001) layers 2.7 to 5.1 Å apart, two up and two down.", "This is the lowest state found from 17 collinear starts. The list's distances and energies, per V, are from rougher runs with fewer k-points, on the structure relaxed from parallel spins. With the two compared states relaxed and with the full k-points, this state lies 94 meV per V below parallel spins. The list leaves out further states, from −72 up."]}}